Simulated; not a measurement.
{"formula": "Rb2Pb(SeO4)2", "space_group": "R-3m", "property": "surface energy and band edges", "of": {"face": "(0 0 0 1)", "termination": "Rb, with 3 O at 0.99 Å beneath it as cut"}, "method": {"name": "r²SCAN on a slab, with HSE06 for the band edges that are marked so", "program": "dft", "known_error": "In our tests on ten faces, ionisation energies were on average 0.4 eV off in HSE06 and 0.8 in r²SCAN, and up to 1.1 and 1.7 too low (MgO), and seven faces' affinities 0.3 and 0.4 eV off on average, and up to 0.9 and 1.2; the surface energy is untested."}, "notes": ["The cut breaks 20.7 Rb–O (2.99 Å) bonds per nm², for the two new faces together.", "The slab is bare and stoichiometric. A learned potential (PET-OMat) chose its cut and starting positions, from which r²SCAN relaxed it, with its middle held. A reconstruction may have been missed.", "The remaining notes are on the crystal's structure and ground state.", "The gap in r²SCAN is typically 20 to 30% too narrow, by our tests.", "With spin–orbit coupling a gap in r²SCAN is usually too narrow, so it needn't be nearer the real one than the gap without."], "caution": "Some of these results are doubtful; see the notes after them.", "structure": {"cell": {"a": 5.783, "c": 21.987}, "sites": [["Rb", "6c", 0, 0, 0.1988], ["Pb", "3a", 0, 0, 0], ["Se", "6c", 0, 0, 0.3975], ["O", "6c", 0, 0, 0.3232], ["O", "18h", 0.1556, 0.8444, 0.5771]], "relaxed_in": "r²SCAN", "starting_structure": "a calculated one from the Materials Cloud three-dimensional crystals database, as copied in the data set Massive Atomic Diversity", "slab": {"atoms": 39, "thickness_A": 22.0, "surface_cell": {"a": 5.78, "b": 5.78, "gamma": 120.0}}}, "values": {"surface_energy_J_per_m2": null, "ionisation_energy_eV": 4.85, "electron_affinity_eV": 0.55, "ionisation_energy_hse06_eV": 5.51, "electron_affinity_hse06_eV": 0.24, "tensile_surface_stress_averaged_over_directions_N_per_m": 0.2, "outer_atoms_move_out_from_slab_middle_A": {"Rb": -0.1}}, "ground_state": {"method": "r²SCAN", "program": "dft", "energy_above_hull_meV_per_atom": 0, "magnetic_order": "none"}, "notes_on_the_results": {"notes": ["Relaxed in a learned potential, the crystal would itself distort in this face's cell. That may have lowered the surface energy by up to 0.02 J/m², so it isn't given as a value. The slab's free planes may have distorted too, so its other values are less sure.", "The values leave out spin–orbit coupling, which takes the crystal's gap from 4.29 to 3.92 eV, and can move both band edges."]}, "run_times": {"this_property": ["The learned potential PET-OMat, first guess at the structure, which DFT may not use (13 atoms): 11 s on 4 vCPUs (AMD EPYC).", "The learned potential PET-OMat, screening and relaxations of candidate slabs, 3 runs (at most 128 atoms): from 3.5 min (1 face) to 11 min (12 faces) on 16 vCPUs (AMD EPYC), summing to 19 min.", "r²SCAN relaxation in a fixed cell, 6 runs (cell with vacuum): from 12 s (26 atoms, 9 k-points, 5 steps) to 82 s (130 atoms, 4 k-points, 6 steps) on 16 vCPUs (AMD EPYC), summing to 3.5 min.", "r²SCAN single point, 7 runs: from 8 s (13 atoms, 4×4×4 k-mesh) to 32 s (39 atoms, 6 k-points, cell with vacuum) on 4 vCPUs (AMD EPYC), summing to 2.3 min.", "r²SCAN single point, 5 runs (cell with vacuum): from 17 s (39 atoms, 12 k-points) to 76 s (130 atoms, 6 k-points) on 16 vCPUs (AMD EPYC), summing to 3.0 min.", "r²SCAN single point with band energies, 3 runs (cell with vacuum): from 16 s (39 atoms, 16 k-points, bands at 12 k-points) to 2.4 min (130 atoms, 6 k-points, bands at 17 k-points) on 16 vCPUs (AMD EPYC), summing to 3.6 min.", "r²SCAN single point with band energies, 2 runs (13 atoms, bands at 1 k-point): 6 s (25 k-points) and 6 s (36 k-points) on 4 vCPUs (AMD EPYC).", "HSE06 single point with band energies (13 atoms, 25 k-points, bands at 3 k-points): 9 s on 16 vCPUs (AMD EPYC).", "HSE06 single point, 3 runs (cell with vacuum): from 23 s (26 atoms, 9 k-points) to 2.1 min (78 atoms, 4 k-points) on 16 vCPUs (AMD EPYC), summing to 3.6 min.", "Together these used 8.8 vCPU-hours.", "These runs were for 3 cuts of its faces together."]}}